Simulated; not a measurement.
{"formula": "GeTa3(PO4)6", "space_group": "R3", "property": "relaxed structure and formation energy", "method": {"name": "r²SCAN", "program": "dft", "known_error": "On oxides and halides in our tests, it missed measured formation enthalpies by 0.07 eV per atom and volumes by 1% on average. Its competing phases and elements may have used any of our builds. Put on one zero, their energies agreed within 0.13 meV per atom in nine of ten, but about one magnetic run in fifty ended in another state."}, "notes": ["A learned potential took the relaxation's first steps, and DFT finished it. No distortion of lower symmetry was looked for, except any that an order of spins or orbitals brings, so the crystal may be unstable against one.", "The values with spin–orbit coupling rest on a further run, with no atom moved and the spins started along c. All the others leave it out.", "The hull is built from a list of measured and predicted phases of these elements, in the same method. Most of those were relaxed by a learned potential and then loosely by DFT, which in a few left the potential's cell as it was.", "In our tests the cohesive energies of 22 transition metals missed by 0.4 eV per atom on average, and a compound carries its elements' errors in proportion.", "A label such as Ta1 counts that element's sites, in the structure's order.", "Our list of phases has no other structure of this formula, so none was compared.", "The magnetic orders were compared without spin–orbit coupling, which is strong on Ta, and can change which is lowest.", "r²SCAN can choose the wrong magnetic order, or give one to a crystal that really has none."], "caution": "Some of these results are doubtful; see the notes after them.", "structure": {"cell": {"a": 8.588, "c": 21.866}, "sites": [["Ge", "3a", 0, 0, -0.0011], ["Ta", "3a", 0, 0, 0.2154], ["Ta", "3a", 0, 0, 0.4975], ["Ta", "3a", 0, 0, 0.712], ["P", "9b", 0.0097, 0.7293, 0.1015], ["P", "9b", 0.0154, 0.2994, 0.6067], ["O", "9b", -0.0057, 0.1881, 0.2636], ["O", "9b", 0.0286, 0.2033, 0.5491], ["O", "9b", 0.049, 0.8307, 0.76], ["O", "9b", 0.0605, 0.8574, 0.0473], ["O", "9b", 0.1646, 0.6918, 0.1106], ["O", "9b", 0.1595, 0.4557, 0.328], ["O", "9b", 0.1561, 0.6746, 0.8274], ["O", "9b", 0.1942, 0.4711, 0.6146]], "relaxed_in": "r²SCAN", "before_relaxation": {"source": "a guess, made by putting other elements into another crystal's structure, and relaxing or resizing it with learned potentials", "space_group": "R3", "cell": {"a": 8.564, "c": 22.111}, "sites": [["Ge", "3a", 0, 0, 0], ["Ta", "3a", 0, 0, 0.2148], ["Ta", "3a", 0, 0, 0.4985], ["Ta", "3a", 0, 0, 0.712], ["P", "9b", 0.006, 0.7279, 0.1025], ["P", "9b", 0.0155, 0.2972, 0.6066], ["O", "9b", 0.0076, 0.1942, 0.2636], ["O", "9b", 0.036, 0.2041, 0.5502], ["O", "9b", 0.0398, 0.8305, 0.7594], ["O", "9b", 0.0546, 0.8518, 0.048], ["O", "9b", 0.1644, 0.6956, 0.1137], ["O", "9b", 0.1656, 0.4648, 0.3269], ["O", "9b", 0.1657, 0.6931, 0.8267], ["O", "9b", 0.19, 0.4722, 0.6159]]}}, "values": {"formation_energy_eV_per_atom": -2.548, "energy_above_hull_meV_per_atom": 7, "cohesive_energy_eV_per_atom": 5.97, "band_gap_eV": 0.18, "gap_is_direct": false, "least_direct_gap_eV": 0.19, "density_g_per_cm3": 4.23, "volume_Å3_per_atom": 13.69, "magnetic_order": "ferromagnetic", "kind_of_order_is_decided_in_this_method": true, "net_moment_μB_per_formula_unit": 1.0, "formation_energy_with_spin_orbit_eV_per_atom": -2.547, "band_gap_with_spin_orbit_eV": 0.14, "dimensions_of_bonding": 3, "is_polar": true, "nearest_neighbours_Å": {"P–O": 1.52, "Ge–O": 1.87, "Ta–O": 1.95}, "neighbours": {"Ge": "6 O (3 at 1.87 and 3 at 1.88 Å) [GeO₆ octahedron]", "Ta1 and Ta2": "6 O at 1.95 to 1.99 Å [TaO₆ octahedron, angles 87 to 94°]", "Ta3": "6 O (3 at 2.00 and 3 at 2.01 Å) [TaO₆ octahedron, angles 84 to 95°]", "P1 and P2": "4 O at 1.52 to 1.54 Å", "O1, O2, O3, O5, O6 and O7": "1 P at 1.52 to 1.54 Å and 1 Ta at 1.95 to 2.01 Å (P–O–Ta 149 to 159°)", "O4 and O8": "1 P at 1.52 Å and 1 Ge at 1.87 to 1.88 Å (P–O–Ge 146 to 147°)"}, "lowest_mixture_of_other_formulas": [{"formula": "GeTa(PO4)3", "space_group": "R3c", "share_of_atoms": 0.5, "formation_energy_eV_per_atom": -2.446, "structure_is_from": "the Materials Project"}, {"formula": "TaO(PO4)", "space_group": "Pnma", "share_of_atoms": 0.412, "formation_energy_eV_per_atom": -2.812, "structure_is_from": "the Materials Project"}, {"formula": "P2O5", "space_group": "Pnma", "share_of_atoms": 0.082, "formation_energy_eV_per_atom": -2.118, "structure_is_from": "the Materials Project"}, {"formula": "P", "share_of_atoms": 0.006}], "energy_above_that_mixture_meV_per_atom": 7}, "notes_on_the_results": {"notes": ["Through its 6 O, Ge shares corners with 6 P. Through its 6 O, each Ta shares corners with 6 P. Through its 4 O, each P shares corners with 1 Ge and 3 Ta.", "The formation energy is relative to diamond Ge, bcc Ta, black P (measured enthalpies usually start from red P or else from white P, which lies higher) and O₂ molecules.", "The relaxed crystal is itself among the listed phases, one built by analogy with a form of Ta₃SbP₆O₂₄.", "The band gap is indirect, from a point near k = (0.14, 0.14, 0) to the zone-boundary point k = (0, 0.5, 1). Both edges of the gap belong to the majority spin. The least direct gap within one spin lies at a point near k = (0.13, 0.17, 0.13). Here k is in the reciprocal axes of the conventional cell.", "Spin–orbit coupling changes the gap by at most a third, and on average narrows the direct gaps by under a third of the least one, so the bands are taken not to be inverted by it.", "Without a U, the gap in r²SCAN of a compound with moments on an open d shell can be several times too narrow."]}, "run_times": {"relaxation_and_ground_state": ["The learned potential PET-MAD, first guess at the structure, which DFT may not use (34 atoms): 19 s on 4 vCPUs (AMD EPYC).", "r²SCAN single point, 12 runs: from 12 s (34 atoms, 3×3×3 k-mesh, spin-polarised, light settings) to 2.8 min (136 atoms, 16 k-points, spin-polarised, light settings) on 16 vCPUs (AMD EPYC), summing to 8.8 min.", "r²SCAN single point (34 atoms, 3×3×3 k-mesh, light settings): 19 s on 4 vCPUs (AMD EPYC).", "r²SCAN relaxation, 3 runs (34 atoms): from 19 s (98 k-points, 2 steps) to 1.9 min (98 k-points, spin-polarised, 12 steps) on 16 vCPUs (AMD EPYC), summing to 2.8 min.", "r²SCAN single point with band energies, 3 runs (34 atoms, spin-polarised): from 26 s (3×3×3 k-mesh, bands at 19 k-points) to 86 s (98 k-points, bands at 70 k-points) on 16 vCPUs (AMD EPYC), summing to 2.9 min.", "r²SCAN+SOC single point with band energies, 2 runs (34 atoms, 3×3×3 k-mesh): 5.8 min (bands at 19 k-points) and 43 min (with a search for the band edges over many further k-points) on 16 vCPUs (AMD EPYC).", "r²SCAN single point (34 atoms, 98 k-points, spin-polarised): 46 s on 16 vCPUs (AMD EPYC).", "Together these used 17 vCPU-hours."]}}